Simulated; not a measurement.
{"formula": "MnHfTaO6", "space_group": "P4_2nm", "property": "phonon spectrum", "method": {"name": "harmonic phonons by finite displacements in r²SCAN+U", "program": "Our DFT code for the forces and phonopy 4.13 for the dynamical matrices, with our own scripts for the force constants, their interpolation and the sums", "known_error": "In our tests of r²SCAN, 11 of 136 crystals with a measured structure had an imaginary mode, and in 7 crystals whose lowest mode was at 20i to 73i cm⁻¹, VASP's lay within 9 cm⁻¹ of it. Those tests had phonopy's usual interpolation, and not this one, which hasn't been tested against measurement. It's least sure for the softest sound waves, which it can make too stiff or too soft, above all in layers, chains or molecules."}, "notes": ["The force constants are from frozen waves at 8 distinct wavevectors, on a superlattice that is at least 9 Å across.", "Its magnetic state has less symmetry than its space group, as has any distortion that comes with it, which can split modes, and where it makes two kinds of one named point, the softer is listed.", "The LO–TO splitting is from Born charges and ε∞ found by perturbation theory in our DFT code with PBEsol+U, on the crystal as relaxed in PBEsol+U, with a U of 3.9 eV on Mn, so the longitudinal modes and the highest frequency are less sure than the rest.", "The zone's boundary is listed only where a wave doubles the cell.", "A negative frequency is an imaginary one.", "The values leave out spin–orbit coupling.", "The remaining notes are on the crystal's structure and ground state.", "In our tests on oxides, the gap in r²SCAN with a U missed measured ones by 0.5 eV on average, and was about as often too wide as too narrow.", "r²SCAN+U can choose the wrong magnetic order, or give one to a crystal that really has none."], "caution": "Some of these results are doubtful; see the notes after them.", "values": {"has_imaginary_modes": true, "most_imaginary_frequency_cm-1": -162, "most_imaginary_at": "M", "highest_frequency_cm-1": 812, "optical_frequencies_at_gamma_cm-1": [-141, -141, 63, 63, 111, 127, 127, 132, 160, 160, 170, 222, 222, 227, 237, 240, 260, 260, 285, 285, 299, 301, 301, 307, 314, 314, 320, 356, 367, 403, 430, 430, 436, 436, 446, 502, 502, 506, 540, 550, 551, 551, 608, 612, 612, 631, 656, 694, 731, 793, 812], "frequencies_at_zone_boundary_cm-1": {"M": [-162, -162, 50, 50, 69, 69, 90, 90, 131, 131, 154, 154, 206, 206, 235, 235, 240, 240, 245, 245, 264, 264, 296, 296, 311, 311, 313, 313, 329, 329, 337, 337, 401, 401, 449, 449, 451, 451, 479, 479, 515, 515, 522, 522, 557, 557, 618, 618, 683, 683, 742, 742, 796, 796], "A": [-157, -157, 58, 58, 83, 83, 111, 111, 131, 140, 166, 166, 196, 201, 224, 225, 236, 239, 243, 243, 252, 255, 255, 272, 307, 312, 312, 319, 326, 331, 371, 371, 427, 440, 440, 440, 446, 468, 475, 475, 497, 497, 498, 543, 556, 557, 619, 620, 670, 696, 741, 742, 787, 803], "Z": [-147, -147, 48, 48, 82, 82, 122, 122, 123, 123, 146, 146, 158, 158, 196, 196, 228, 228, 248, 248, 278, 278, 282, 282, 296, 296, 317, 317, 329, 329, 391, 391, 436, 436, 447, 447, 473, 473, 490, 490, 546, 546, 550, 550, 613, 613, 619, 619, 659, 659, 727, 727, 804, 804], "X": [66, 66, 92, 92, 107, 107, 127, 127, 133, 133, 172, 172, 199, 199, 217, 217, 235, 236, 247, 248, 276, 276, 281, 281, 297, 298, 314, 314, 336, 336, 375, 375, 405, 405, 436, 436, 445, 445, 504, 504, 522, 522, 553, 553, 592, 592, 639, 639, 668, 671, 724, 724, 796, 796], "R": [78, 79, 101, 101, 113, 113, 128, 128, 138, 138, 158, 158, 199, 199, 218, 218, 225, 225, 248, 248, 255, 255, 270, 270, 296, 296, 334, 334, 338, 338, 360, 361, 425, 425, 441, 441, 452, 453, 497, 498, 524, 524, 550, 550, 591, 592, 636, 637, 670, 671, 725, 726, 793, 793]}, "dispersion_cm-1": {"(ζ, 0, 0)": {"ζ = 0": [-141, -117, 0, 0, 0, 63, 68, 111, 127, 127, 132, 160, 163, 170, 222, 227, 237, 238, 240, 260, 278, 285, 299, 299, 301, 307, 308, 314, 320, 356, 360, 367, 403, 430, 430, 436, 442, 446, 502, 506, 524, 540, 550, 551, 603, 608, 612, 631, 656, 694, 718, 731, 793, 812], "ζ = 1/4*": [-50, 29, 69, 72, 82, 92, 103, 124, 131, 139, 154, 156, 164, 180, 209, 214, 231, 243, 264, 268, 271, 274, 281, 283, 292, 310, 318, 320, 322, 349, 368, 375, 390, 428, 433, 438, 445, 446, 499, 504, 532, 532, 534, 553, 600, 604, 629, 631, 660, 683, 720, 728, 791, 807], "ζ = 1/2": [66, 66, 92, 92, 107, 107, 127, 127, 133, 133, 172, 172, 199, 199, 217, 217, 235, 235, 248, 248, 276, 276, 281, 281, 298, 298, 314, 314, 336, 336, 375, 375, 405, 405, 436, 436, 445, 445, 504, 504, 522, 522, 553, 553, 592, 592, 639, 639, 670, 670, 724, 724, 796, 796]}, "(ζ, ζ, 0)": {"ζ = 0": [-141, -117, 0, 0, 0, 63, 68, 111, 127, 127, 132, 160, 163, 170, 222, 227, 237, 238, 240, 260, 278, 285, 299, 299, 301, 307, 308, 314, 320, 356, 360, 367, 403, 430, 430, 436, 442, 446, 502, 506, 524, 540, 550, 551, 603, 608, 612, 631, 656, 694, 718, 731, 793, 812], "ζ = 1/4*": [-105, 45, 52, 64, 80, 96, 118, 128, 129, 132, 159, 180, 186, 191, 198, 225, 232, 254, 254, 267, 269, 272, 278, 285, 292, 295, 312, 327, 330, 353, 354, 376, 385, 427, 430, 443, 445, 449, 493, 512, 514, 522, 529, 556, 575, 594, 615, 630, 670, 682, 724, 741, 793, 802], "ζ = 1/2": [-162, -162, 50, 50, 69, 69, 90, 90, 131, 131, 154, 154, 206, 206, 235, 235, 240, 240, 245, 245, 264, 264, 296, 296, 311, 311, 313, 313, 329, 329, 337, 337, 401, 401, 449, 449, 451, 451, 479, 479, 515, 515, 522, 522, 557, 557, 618, 618, 683, 683, 742, 742, 796, 796]}, "(0, 0, ζ)": {"ζ = 0": [-141, -141, 0, 0, 0, 63, 63, 111, 127, 127, 132, 160, 160, 170, 222, 222, 227, 237, 245, 260, 260, 285, 285, 301, 301, 307, 314, 314, 320, 322, 367, 403, 430, 430, 436, 436, 446, 502, 502, 502, 537, 550, 551, 551, 608, 612, 612, 629, 651, 656, 711, 731, 795, 812], "ζ = 1/4*": [-144, -144, 35, 35, 68, 72, 72, 125, 126, 126, 135, 158, 158, 161, 207, 225, 225, 227, 251, 254, 254, 283, 283, 298, 298, 306, 316, 316, 317, 328, 377, 400, 434, 434, 440, 440, 454, 493, 497, 497, 540, 550, 550, 550, 612, 612, 612, 626, 655, 658, 717, 731, 797, 810], "ζ = 1/2": [-147, -147, 48, 48, 82, 82, 122, 122, 123, 123, 146, 146, 158, 158, 196, 196, 228, 228, 248, 248, 278, 278, 282, 282, 296, 296, 317, 317, 329, 329, 391, 391, 436, 436, 447, 447, 473, 473, 490, 490, 546, 546, 550, 550, 613, 613, 619, 619, 659, 659, 727, 727, 804, 804]}}, "density_of_states": {"bin_width_cm-1": 50, "percent_of_modes": [1, 7, 9, 7, 9, 12, 9, 4, 9, 5, 7, 4, 5, 4, 4, 3, 1], "percent_imaginary": 2.0}, "mean_frequency_cm-1": null, "zero_point_energy_meV_per_atom": null, "vibrational_entropy_J_per_K_mol_atoms": null, "isochoric_heat_capacity_J_per_K_mol_atoms": null}, "structure": {"cell": {"a": 4.782, "c": 9.186}, "sites": [["Mn", "2a", 0, 0, 0], ["Hf", "2a", 0, 0, 0.3327], ["Ta", "2a", 0, 0, 0.6655], ["O", "4c", 0.1899, 0.1899, 0.5096], ["O", "4c", 0.1883, 0.1883, 0.8368], ["O", "4c", 0.1994, 0.1994, 0.1625]], "relaxed_in": "r²SCAN+U (U = 1.7 eV on Mn)", "starting_structure": "a calculated one from the Alexandria database"}, "ground_state": {"method": "r²SCAN+U", "program": "our DFT code", "energy_above_hull_meV_per_atom": 39, "magnetic_order": "antiferromagnetic"}, "notes_on_the_results": {"notes": ["For the interpolation, each force constant, apart from the dipoles' part, which is summed by Ewald's method, is shared among its pair's periodic images, with weights that fall as the seventh power of their distance, and the shares are then adjusted to meet Born and Huang's conditions of rotational invariance and zero stress. That leaves the modes at the superlattice's own wavevectors as they were calculated.", "There are imaginary modes at 4 of the 8 wavevectors that were calculated. The lowest calculated mode is 162i cm⁻¹ at M. It has 95% of its kinetic energy on O. O moves furthest. So the crystal would distort at 0 K, unless zero-point motion prevents it. Heat can make such a structure stable, which harmonic phonons can't show.", "The optical frequencies at Γ are without the shift of the longitudinal modes, which takes none above the highest.", "The sums over the modes don't count as values, since they need every mode to be real. With every imaginary mode, which is 2.0% of all, taken as a real one of the same size, the sums over the zone give a mean frequency of 359 cm⁻¹, a zero-point energy of 66.7 meV per atom, and at 298 K an entropy of 19.9 and a heat capacity of 19.0 J/(K·mol of atoms). The lowest gap in the spectrum runs from 639 to 651 cm⁻¹.", "The forces are those of its calculated antiferromagnetic order at 0 K.", "The dispersion's lines are in the reciprocal axes of the conventional cell, and run from Γ up to the wave that doubles the primitive cell. A point with * is interpolated, which is least sure for the lowest branches, and can make a real mode imaginary, or an imaginary one real. At ζ = 0 the longitudinal modes have their shift for that direction. On a superlattice under 10 Å across, a low mode with * can be off by half or more, as one was in our test of HfVGe. The moments make some equivalent directions unlike. Each line is only one of those, and its indices don't say which."]}, "run_times": {"this_property": ["Our DFT code, r²SCAN+U single point, 245 runs (spin-polarised): from 30 s (36 atoms, 64 k-points) to 8.0 min (72 atoms, 32 k-points) on 16 vCPUs, summing to 9.5 h.", "Our DFT code, PBEsol+U single point, 2 runs (36 atoms, 24 k-points, spin-polarised): 46 to 56 s each on 4 vCPUs (Intel Xeon).", "Our DFT code, PBEsol+U single point (36 atoms, 90 k-points, spin-polarised): 44 s on 16 vCPUs (Intel Xeon).", "Our DFT code, PBEsol+U search for the lowest filling of the orbitals (36 atoms, 12 k-points, spin-polarised, light settings): 39 s on 4 vCPUs (Intel Xeon).", "Our DFT code, PBEsol+U relaxation (36 atoms, 24 k-points, spin-polarised, 8 steps): 44 s on 16 vCPUs (Intel Xeon).", "Our DFT code, PBEsol+U single point with band energies, 3 runs (36 atoms, 90 k-points, spin-polarised): from 36 s (bands at 10 k-points) to 88 s (bands at 31 k-points) on 16 vCPUs (Intel Xeon), summing to 3.5 min.", "Our DFT code, PBEsol+U DFPT permittivity and Born charges with their ground state (36 atoms, 60 k-points, further k-points of its own for the field's response, spin-polarised): 2.8 min on 16 vCPUs (Intel Xeon).", "phonopy, phonon spectrum and thermal properties from given force constants (18 atoms): 7 s on 4 vCPUs (AMD EPYC).", "phonopy, phonon spectrum and thermal properties from given force constants (18 atoms): 31 s on 1 vCPU (Intel Xeon).", "phonopy, phonon density of states from given force constants (18 atoms): 9 s on 1 vCPU (Intel Xeon).", "phonopy, phonon dispersion from given force constants (18 atoms): 1 s on 1 vCPU (Intel Xeon).", "Together these used 154 vCPU-hours."]}}